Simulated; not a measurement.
{"film": "amorphous InGaZnO₄", "defect": "a proton", "series": "Protons in whole cells of amorphous In–Ga–Zn oxides, from film to film", "method": "Plane-wave PAW DFT in our DFT code, at the one k-point (¼, ¼, ¼) and at the film's own fixed lattice. r²SCAN found the structures, with the middle of a smooth cutoff at 330 eV in the searches and then at 540 eV. HSE06, DD-PBE0 and HISS are single points at those structures, at 510 eV. DD-PBE0 has 1/ε∞ = 0.276 of exact exchange, by the film's calculated ε∞, and HISS is a double range-separated hybrid. An even number of electrons was relaxed without spin, and then tested for a lower magnetic state in r²SCAN, but not in the hybrids. \"HSE06, relaxed\" has each structure converged again in HSE06. The search alone was at the k-point (½, ½, ½). A site is named by the metals about its O in the perfect film. The proton was relaxed from three starts on every O, and from more on the lower ones, with no anneal of the film. The hydride was relaxed in holes throughout the cell, and again about the lowest. A minimum or a hop wasn't kept if its atoms that move over 0.5 Å are 20 or more, and form a chain across the cell, and so join their own images. A glass can relax for good when it's disturbed. So at low or limiting minima the defect was undone and the film relaxed, and any gain of over 0.05 eV was added back there, and at each minimum that is nearer to that film than to the first. That test can miss a gain, so a low site may still owe some of its depth to one. It can also find a gain that a form hadn't taken, which puts that form too high. At −1, H was also searched throughout the cell as a hydroxyl beside two electrons that metals trap, mostly by drawing two metals together as the O between them made way. That search was at (¼, ¼, ¼), and passed over any form whose undoing left the glass itself lower. Each such form has its own correction for images. It had no hops, so how fast it arises is unknown. The table's energies are r²SCAN single points at 540 eV on the search's structures. An O's lowest minimum may also be one that the search for hops came upon, and the low sites were searched hardest. The cell's lowest were relaxed again at 540 eV. A linear fit of ours, of the hybrids' energies to interatomic distances, then picked any further minima of charge +1 that a hybrid might put under the lowest, and up to three of those were converged too. One was passed over if it lay in another relaxed film, or if its own or a neighbour's undoing showed a gain in r²SCAN, or by that fit one of over half its depth in a hybrid. No value is the fit's. A formation energy has the Fermi level at the same method's conduction edge, with the atoms at rest, counts O from ½O₂ and H from ½H₂, and has Kumagai and Oba's correction for a charge's images, as the mean over the cell's converged structures at that charge. The level is the Fermi level at which the lowest forms that were found at the two charges tie, wherever they lie in the cell. It's counted from that edge, so one in the gap is negative. Lengths, charges and harmonic wavenumbers are r²SCAN's. In, Ga and Zn count as bonded to O within 2.65, 2.35 and 2.5 Å, and to H within 2.45, 2.2 and 2.25. A bond to O is broken or made if it passes that by 0.15 Å on both sides.", "film's_making": "The film is modelled by 8 cubic, periodic and stoichiometric cells of 168 atoms, with no surface and no hydrogen of their own. A learned potential cooled each from a melt, at 10 K/ps from 1,900 to 700 K, at no pressure. r²SCAN relaxed the cells to zero pressure, though a cube keeps a shear stress of about 1 GPa, and aged them: it put a vacancy (neutral, and +2) or a proton at each O, or a hydride beside each metal atom, relaxed, undid that and relaxed again, and kept any form that was over 0.04 eV lower with no O–O or metal–metal bond. A wider search can still find lower ones. A sputtered or ALD film isn't made so, and its structure may differ.", "known_errors": "In six cells of different compositions, r²SCAN's search for the proton went on with more starts at every O and about 70% more hops, which lowered the lowest site in one, by 0.06 eV. An anneal by a learned potential, of 32 ps at up to 900 K, then led to a deeper site in two, by 0.12 and 0.18 eV (9 and 15% of the long-range barrier), or in all six, by up to 0.5, if changes that span the cell count. None of those cells was of lowered density. Some of a site's depth in a hybrid may be a gain of the film's that r²SCAN lacks. The remaining tests were of defects at single sites in such films. Forms in five compositions were relaxed again in cells eight times as large, in r²SCAN at the lower cutoff and with no new search. Some bare vacancies then gave their electrons to the band, and fell by 0.4 to 1.5 eV (30% of r²SCAN's gap or more), so the small cell can hold forms that a film wouldn't. They were all three neutral ones whose filled level lay within 0.3 eV of the conduction edge, three of 13 from there to 0.7, and seven of nine at +1 within 0.6, but none of 13 deeper forms. With electrons kept at the defect, 39 levels moved by 0.05 eV (root mean square; 4% of that gap), and 81 formation energies by 0.06, but 20 others, in which more than five atoms move over 0.5 Å, by 0.18 (15%). At the same structures, 16 r²SCAN levels differed in VASP by 0.04 eV, and 40 formation energies by 0.07 (root mean squares; 3 and 5% of the gap). From each method's conduction edge, 29 levels lay on average 0.57 eV higher in r²SCAN than in the RPA with G₀W₀'s edge, and 0.40 higher in HSE06 (19 and 14% of G₀W₀'s gap). DD-PBE0's and HISS's differed from the RPA's by 2 and 5% of it (root mean squares), though their gaps are 17% wider. Those tests were made before the hydroxyl was searched at −1. With about twice the starts its energy stayed within 0.05 eV at 17 of 24 sites, fell at six, by up to 0.3 eV (about 25% of r²SCAN's gap), and rose at one, by 0.4. A site then also starts from the whole cell's other minima, which lowered about one in eight, by a median of 0.3 eV and up to 1.2. Others may be missed by as much. In cells eight times as large, 20 forms with two electrons trapped beside one H were relaxed again too. Five of the nine whose filled level lay over r²SCAN's conduction edge or within 0.3 eV of it gave them to the band, but none of 11 deeper ones. With their electrons kept, their levels moved by 0.05 eV (root mean square; 3% of r²SCAN's gap). With the hydroxyl, 13 r²SCAN levels differed in VASP by 0.02 eV (2% of the gap), and 11 lay on average 0.57 eV over the RPA's, HSE06's 0.36 over, DD-PBE0's 0.04 under and HISS's 0.06 over (19, 12, 1 and 2% of G₀W₀'s gap). The correction for images puts its whole charge at the H, which by a model of two point charges lowers its level by about 0.02 eV.", "lab_check": "We found no measured thermodynamic level or formation energy of this defect in an amorphous film, so those and their trends with composition are unchecked. r²SCAN and HSE06 make H a shallow donor in crystalline ZnO, In₂O₃ and β-Ga₂O₃, as H or muonium is observed to be, while DD-PBE0 and HISS put its (+1/−1) level 0.3 eV under β-Ga₂O₃'s conduction edge. In dense amorphous InGaZnO₄ each method makes the lowest H⁺ stabler than the lowest H⁻ up to the conduction edge, in all eight cells, and in HSE06 no neutral atom was stable at any of 58 sites, as measured carriers and muons imply. A hydroxyl beside two trapped electrons, which was searched after that check, is stabler than the cell's lowest H⁺ at the edge in one of them in DD-PBE0 and HISS, and in none in r²SCAN or HSE06. With no bar set, H⁻'s filled level there (at the 50 or so sites where it stood out from the valence band) was on average 27% shallower in HSE06 than a measured state that grows with H but may be OH's, and 3 to 6% deeper in HISS and DD-PBE0. Five of hydrogen's harmonic wavenumbers in crystalline ZnO and In₂O₃ were 5.3% from measured ones in r²SCAN (root mean square, with the stretches' anharmonicity taken out), which just misses our bar of 5%. HSE06's gap of amorphous InGaZnO₄ is 21% under measured ones, and DD-PBE0's and HISS's are 8 to 9% over.", "cell": {"name": "cell 4", "atoms": "In24 Ga24 Zn24 O96", "side_Å": 12.96, "film's_density_g/cm³": 5.84, "defects_per_cm³": "5e+20"}, "table_in_r²SCAN": {"columns": "the O and its metals; and at its lowest minimum, H's distances to that O and to the next in Å, the furthest move of an atom of the film in Å, and the energy. Energies are in eV, over the table's lowest.", "rows": ["73 In2Ga 0.975 2.27 0.3 0.55", "74 In2Zn2 0.975 2.16 0.8 1.76", "75 In3 0.970 2.74 0.2 0.44", "76 InGaZn2 0.969 2.50 1.1 1.19", "77 In2Ga 0.987 2.02 0.3 0.73", "78 InGaZn2 1.008 1.77 1.5 1.02", "79 InGa2Zn 1.054 1.45 0.8 0.99", "80 In2Zn2 1.002 1.73 0.9 1.20", "81 GaZn2 0.987 2.02 0.3 1.02", "82 In2Zn2 0.969 2.33 0.6 0.88", "83 InGaZn 1.001 1.66 1.7 0.40", "84 GaZn3 0.989 1.81 0.5 0.98", "85 Ga2Zn 0.970 2.39 0.9 1.17", "86 InGaZn 0.970 2.81 0.2 0.78", "87 In3 0.970 2.75 0.3 0.41", "88 In2Ga 0.978 2.03 0.9 0.98", "89 InZn2 0.970 2.42 0.2 0.52", "90 GaZn2 1.048 1.54 0.3 0.71", "91 In2Ga 0.975 2.16 1.5 0.76", "92 In3Zn 0.981 2.08 0.6 1.12", "93 In3 0.980 1.88 0.9 0.39", "94 InGaZn 0.966 2.87 0.6 0.80", "95 Ga2Zn 1.032 1.62 0.7 0.78", "96 Ga2Zn2 0.975 2.58 0.6 1.38", "97 InGaZn 0.969 2.54 0.6 0.95", "98 In2GaZn 1.016 1.62 0.4 1.19", "99 GaZn2 0.987 1.84 0.9 1.53", "100 InZn2 0.982 1.89 0.6 0.26", "102 Ga2Zn2 0.992 1.93 0.7 1.00", "103 Ga2Zn 1.004 1.71 1.3 1.21", "104 GaZn2 0.972 2.24 0.9 1.17", "105 In3 0.973 2.59 0.3 0.71", "106 GaZn3 1.002 1.71 0.8 1.11", "107 InZn3 0.972 2.19 1.3 1.07", "108 InGa2Zn 0.999 1.66 0.8 0.96", "109 GaZn2 0.993 1.83 0.3 0.57", "110 InGa2 0.973 2.46 0.2 1.18", "111 InGaZn 0.990 1.86 0.3 0.49", "112 InGa2 0.969 2.39 0.6 0.86", "113 Ga3 0.978 2.16 0.3 1.43", "114 InGa2 0.972 2.26 0.4 1.41", "115 InZn3 0.990 1.75 0.7 0.81", "116 In2Zn2 0.997 1.72 0.8 1.31", "117 In3Ga 0.970 2.42 1.4 0.32", "118 InGa2Zn 0.992 1.90 0.3 2.05", "119 In3Ga 0.981 1.90 0.8 0.97", "120 In2GaZn 1.020 1.62 0.6 1.35", "121 InGaZn 0.967 2.57 0.2 1.00", "122 In2Zn 1.023 1.52 0.6 0.91", "123 InGa2 1.036 1.65 0.7 1.37", "124 Ga2Zn 0.965 2.57 0.6 0.96", "125 Ga2Zn 0.987 1.96 0.3 1.38", "126 In3 0.972 2.38 0.2 0.53", "127 In2Zn 1.017 1.55 0.5 0.48", "128 InGa2Zn 1.000 1.65 0.3 1.43", "129 InGaZn2 0.976 2.43 1.4 0.91", "130 Ga2Zn 0.989 1.70 1.1 0.00", "131 In3Ga 1.028 1.56 0.5 1.55", "132 Ga2Zn 0.998 1.66 1.6 0.60", "133 InGaZn 1.010 1.60 0.2 0.73", "134 Ga2Zn2 0.975 2.16 0.6 1.59", "135 InGaZn 0.987 2.04 0.3 1.18", "136 In3Ga 0.968 2.15 1.3 0.70", "137 In2Zn 1.034 1.49 0.4 0.66", "138 In2Ga 0.967 2.45 0.4 0.81", "139 InGa2 0.979 1.81 0.3 0.88", "140 In2GaZn 0.971 2.17 0.4 1.03", "141 In2GaZn 0.974 2.24 0.8 1.15", "142 GaZn3 0.979 1.79 1.4 0.73", "143 InGaZn2 0.976 2.49 0.7 1.47", "144 In2GaZn 0.976 1.97 0.8 0.92", "145 In2GaZn 1.002 1.79 0.7 1.00", "146 InGaZn2 0.986 1.83 1.5 0.58", "147 In2Ga2 0.984 1.81 0.6 1.28", "148 InGa2Zn 1.003 1.60 0.6 0.79", "149 In2Zn2 0.984 2.24 0.8 1.34", "150 In2Ga 0.999 1.88 0.5 0.92", "151 Ga2Zn 0.991 1.65 1.3 0.87", "152 In3 0.983 1.94 0.6 0.35", "153 In2GaZn 0.992 1.75 0.7 0.69", "154 In2Ga 0.969 2.22 0.2 1.15", "155 InGa3 0.988 1.67 0.3 1.65", "156 In2Ga 1.063 1.42 0.6 0.59", "157 In2Ga 0.978 2.13 0.2 1.10", "158 In2Ga2 1.029 1.57 0.5 1.40", "159 InGa2Zn 1.015 1.63 0.3 1.34", "160 InGaZn 0.982 2.19 0.2 0.84", "161 In3Ga 0.979 1.83 1.5 1.05", "162 InGaZn 0.964 2.41 0.2 1.48", "163 InGaZn 0.982 2.23 0.3 1.00", "164 In2Ga 0.981 1.80 0.3 0.65", "166 InGaZn 0.989 1.95 0.5 0.78", "167 In2Zn2 1.023 1.66 1.8 1.08"], "mean_eV": 0.97, "standard_deviation_eV": 0.36, "mean_by_metals_eV": {"In3": "0.47 at 6 sites", "In2Zn": "0.68 at 3 sites", "In2Ga": "0.82 at 10 sites", "InGaZn": "0.87 at 12 sites", "Ga2Zn": "0.87 at 8 sites", "In3Ga": "0.92 at 5 sites", "GaZn3": "0.94 at 3 sites", "GaZn2": "1.00 at 5 sites", "InGaZn2": "1.03 at 5 sites", "In2GaZn": "1.05 at 7 sites", "InGa2": "1.14 at 5 sites", "InGa2Zn": "1.26 at 6 sites", "In2Zn2": "1.26 at 6 sites", "Ga2Zn2": "1.32 at 3 sites"}}, "O_on_which_no_minimum_was_kept": {"InGaZn2": 1, "InGaZn": 1, "InGa2": 1}, "cell's_gap_eV": {"r²SCAN": 1.54, "HSE06": 2.65, "DD-PBE0": 3.6, "HISS": 3.55, "HSE06, relaxed": 2.73}, "lowest_at_charge_+1": [{"site": "O 130 (Ga2Zn)", "its_metals_in_the_perfect_film_(and_how_many_O_each_has)": "Ga at 1.93 Å (4 O), Zn at 1.95 Å (5 O), Ga at 1.97 Å (5 O)", "hydrogen_is": "a hydroxyl", "hydrogen": [{"nearest_O_Å": 0.989, "next_O_Å": 1.7, "between_those_O_Å": 2.68, "nearest_O's_metals": "Zn at 1.98 Å (5 O), Ga at 2.01 Å (5 O), Zn at 2.25 Å (4 O)", "Bader_charge_e": 0.62}], "H's_wavenumbers_cm⁻¹": [3216, 1114, 932], "film's_change": {"furthest_move": "O by 1.11 Å", "move_over_0.5_Å": "1 O and 1 Ga", "bonds_broken": "1 Ga–O", "bonds_made": "1 Zn–O"}, "atoms_within_3.5_Å_xyz": "H 0.00 0.00 0.00; O 0.46 -0.77 -0.42; O -0.93 1.37 0.39; O -1.87 -1.50 0.66; Ga -0.84 -2.27 -0.71; Zn 2.43 -0.74 -0.18; Zn 0.43 -0.36 -2.64; Ga -1.02 2.23 -1.23; O 0.14 0.22 2.81; Ga -1.28 -0.93 2.35; In -2.87 0.44 0.30; Zn -0.32 2.12 2.02; O -2.27 0.98 -1.86; O 2.28 -0.26 -2.26; O -0.81 -1.86 -2.54; O 0.57 2.80 -1.90", "formation_energy_eV": {"r²SCAN": -1.22, "HSE06": -1.11, "DD-PBE0": -0.74, "HISS": -0.9, "HSE06, relaxed": -1.08}}, {"site": "O 100 (InZn2)", "its_metals_in_the_perfect_film_(and_how_many_O_each_has)": "Zn at 1.89 Å (4 O), Zn at 1.93 Å (4 O), In at 2.03 Å (5 O)", "hydrogen_is": "a hydroxyl", "hydrogen": [{"nearest_O_Å": 0.982, "next_O_Å": 1.89, "between_those_O_Å": 2.79, "nearest_O's_metals": "Zn at 2.01 Å (4 O), Zn at 2.23 Å (5 O), In at 2.23 Å (5 O)", "Bader_charge_e": 0.61}], "H's_wavenumbers_cm⁻¹": [3440, 1015, 836], "film's_change": {"furthest_move": "In by 0.58 Å", "move_over_0.5_Å": "1 In", "bonds_broken": "1 In–O", "bonds_made": "1 In–O"}, "atoms_within_3.5_Å_xyz": "H 0.00 0.00 0.00; O -0.68 0.37 0.60; O 0.60 -1.29 -1.23; In -2.26 -0.93 -0.29; O 1.70 1.53 -1.01; Zn -0.70 2.37 0.44; Zn 0.28 0.48 2.61; Zn 1.56 0.12 -2.25; Ga 2.81 0.86 0.30; O -1.69 -2.24 1.10; Zn 1.97 -2.33 -0.33; O 2.17 0.90 2.02; O -1.92 -1.26 -2.41; Ga -0.34 -2.38 -2.34; O -0.10 2.43 2.33; O 3.27 -0.88 -0.10", "formation_energy_eV": {"r²SCAN": -0.96, "HSE06": -0.76, "DD-PBE0": -0.36, "HISS": -0.37, "HSE06, relaxed": -0.73}}], "lowest_H⁻_at_charge_−1,_from_174_starts": [{"hydrogen_is": "H on metal", "hydrogen": [{"nearest_O_Å": 2.479, "its_metals": "In at 1.80 Å (4 O), In at 2.16 Å (5 O)", "Bader_charge_e": -0.44}], "H's_wavenumbers_cm⁻¹": [1584, 744, 550], "film's_change": {"furthest_move": "Zn by 1.34 Å", "move_over_0.5_Å": "1 Zn, 7 O, 2 Ga and 1 In", "bonds_broken": "1 In–O, 1 Ga–O and 3 Zn–O", "bonds_made": "2 Zn–O"}, "atoms_within_3.5_Å_xyz": "H 0.00 0.00 0.00; In -0.42 -1.46 0.98; In 1.66 1.28 -0.54; Zn -1.19 1.64 1.37; O 0.10 2.47 0.20; O -0.02 -2.57 -0.78; O -1.41 -0.10 2.30; O 2.48 -0.55 -1.28; O -1.67 -0.42 -2.31; O 2.44 0.96 1.48; O 0.99 1.40 -2.54; Ga -2.80 0.57 -1.23; O 1.09 -1.68 2.50; O -2.98 1.16 0.57; Ga -1.29 -2.18 -2.06", "formation_energy_eV": {"r²SCAN": 0.84, "HSE06": 0.67, "DD-PBE0": 0.25, "HISS": 0.2, "HSE06, relaxed": 0.64}}, {"hydrogen_is": "H on metal", "hydrogen": [{"nearest_O_Å": 2.511, "its_metals": "Ga at 1.67 Å (4 O), Zn at 1.72 Å (3 O)", "Bader_charge_e": -0.46}], "H's_wavenumbers_cm⁻¹": [1707, 892, 556], "film's_change": {"furthest_move": "O by 1.79 Å", "move_over_0.5_Å": "3 O and 4 Zn", "bonds_broken": "6 Zn–O", "bonds_made": "1 In–O and 5 Zn–O"}, "atoms_within_3.5_Å_xyz": "H 0.00 0.00 0.00; Ga 0.64 1.04 1.14; Zn -0.31 -0.34 -1.66; O 1.47 -0.58 1.96; O 0.61 2.51 -0.05; Zn 0.01 -1.91 1.87; O -2.09 -1.28 -1.23; O -0.08 -2.83 0.06; O -0.79 1.59 2.29; O -0.89 1.39 -2.49; O 1.27 -0.85 -2.62; O -1.79 -1.36 2.15; Ga 0.18 2.71 -1.81; Ga -2.26 0.43 2.43; Zn 3.07 -1.28 1.09", "formation_energy_eV": {"r²SCAN": 0.86, "HSE06": 0.85, "DD-PBE0": 0.46, "HISS": 0.58, "HSE06, relaxed": 0.82}}], "level_(+1/−1)_with_H⁻_alone_at_−1,_from_the_conduction_edge_eV": {"r²SCAN": 1.03, "HSE06": 0.89, "DD-PBE0": 0.49, "HISS": 0.55, "HSE06, relaxed": 0.86}, "methods_agree_on_its_sign": true, "lowest_hydroxyls_beside_two_trapped_electrons_at_charge_−1,_from_399_starts": [{"hydrogen_is": "a hydroxyl", "hydrogen": [{"nearest_O_Å": 0.979, "next_O_Å": 2.2, "between_those_O_Å": 3.15, "nearest_O's_metals": "Zn at 2.01 Å (4 O), Zn at 2.08 Å (5 O), In at 2.44 Å (3 O)", "Bader_charge_e": 0.61}], "trapped_electrons": {"of_the_highest_filled_level": "In with 3 O has 21% (and gains 0.63 e), In with 4 O has 14% (and gains 0.36 e)", "closest_of_those_metals": "In–In at 2.91 Å, against 5.06 in the perfect film"}, "H's_wavenumbers_cm⁻¹": [3518, 958, 847], "film's_change": {"furthest_move": "In by 2.04 Å", "move_over_0.5_Å": "1 In", "bonds_broken": "2 In–O", "bonds_made": "1 Zn–O"}, "atoms_within_3.5_Å_xyz": "H 0.00 0.00 0.00; O -0.34 0.64 0.66; O 1.19 -1.03 -1.54; O -1.08 -1.93 0.61; Zn -0.12 2.58 0.18; Zn 0.91 0.74 2.32; In -2.51 -0.46 0.83; Zn 0.32 -2.52 1.70; O 2.30 1.78 -1.33; Ga 0.10 -2.03 -2.56; Zn 2.13 0.35 -2.55; Zn 2.52 -2.09 -0.65; O -3.26 0.56 -0.91; O -1.39 -1.04 -2.98; O 0.55 2.74 2.05; O 2.81 1.16 1.71", "formation_energy_eV": {"r²SCAN": 0.34, "HSE06": 0.09, "DD-PBE0": -0.27, "HISS": -0.03, "HSE06, relaxed": 0.05}, "notes": ["Here, in r²SCAN, the highest filled level lies over the conduction edge or within 0.3 eV of it, so in a larger cell the band may take its electrons.", "The film doesn't go back once this form is undone, but in r²SCAN stays 0.62 eV over where it began, which could hide a gain of its own."]}, {"hydrogen_is": "a hydroxyl", "hydrogen": [{"nearest_O_Å": 0.982, "next_O_Å": 1.94, "between_those_O_Å": 2.81, "nearest_O's_metals": "Ga at 1.86 Å (5 O), In at 2.15 Å (5 O)", "Bader_charge_e": 0.63}], "trapped_electrons": {"of_the_highest_filled_level": "In with 2 O has 40% (and gains 0.95 e)"}, "H's_wavenumbers_cm⁻¹": [3425, 1040, 667], "film's_change": {"furthest_move": "In by 1.50 Å", "move_over_0.5_Å": "1 In", "bonds_broken": "2 In–O"}, "atoms_within_3.5_Å_xyz": "H 0.00 0.00 0.00; O -0.89 0.09 -0.41; O 1.92 0.23 -0.20; Ga -0.84 1.69 -1.37; O 0.62 -2.20 1.24; O 0.66 0.81 2.48; In -2.65 -0.55 0.63; O 0.43 2.75 -0.48; In 2.09 -1.87 -0.54; In 2.55 1.17 1.61; In 2.25 1.91 -1.39; O 0.52 1.53 -2.83; In 0.01 -1.14 3.06; O -1.96 -0.68 2.64", "formation_energy_eV": {"r²SCAN": 0.59, "HSE06": 0.35, "DD-PBE0": -0.03, "HISS": 0.14, "HSE06, relaxed": 0.3}, "notes": ["Here, in r²SCAN, the highest filled level lies over the conduction edge or within 0.3 eV of it, so in a larger cell the band may take its electrons."]}], "that_level_with_the_lower_of_H⁻_and_a_hydroxyl_beside_two_trapped_electrons_eV": {"r²SCAN": 0.78, "HSE06": 0.6, "DD-PBE0": 0.24, "HISS": 0.43, "HSE06, relaxed": 0.57}, "methods_agree_on_that_one's_sign": true, "note_on_it": "In r²SCAN it rests on a shallow trap, whose electrons the band may take in a larger cell.", "notes": ["The defect was undone at 63 minima of charge +1, and the film gained under 0.05 eV at each."], "run_times": ["rough r²SCAN relaxations of a search, in our DFT code, 160 runs (168 to 169 atoms): 55 to 4,430 s each on 4 vCPUs (AMD EPYC, Intel Xeon).", "r²SCAN single points at the search's sites, with the search for lower states, in our DFT code, 3 runs (169 atoms): 96 to 139 s each on one H200.", "r²SCAN single points at the search's sites, with the search for lower states, in our DFT code, 2 runs (169 atoms): 11 to 90 s each on one H100.", "rough r²SCAN relaxations of a search, in our DFT code, 16 runs (169 atoms): 30 to 63 s each on one H200.", "rough r²SCAN relaxations of a search, in our DFT code, 6 runs (169 atoms): 38 to 56 s each on one H100.", "r²SCAN relaxation and single point, in our DFT code, 4 runs (168 to 169 atoms): 13 to 18 s each on one H200.", "single points in HSE06, DD-PBE0, HISS, with the search for lower states, in our DFT code, 17 runs (169 atoms): 41 to 72 s each on one H100.", "HSE06 relaxation and single point, in our DFT code, 3 runs (168 to 169 atoms): 20 to 25 s each on one H200.", "r²SCAN relaxation and single point, in our DFT code (169 atoms): 17 s on one H100.", "single points in HSE06, DD-PBE0, HISS, with the search for lower states, in our DFT code, 11 runs (168 to 169 atoms): 39 to 51 s each on one H200.", "HSE06 relaxation and single point, in our DFT code, 4 runs (169 atoms): 23 to 28 s each on one H100.", "single points in r²SCAN, HSE06, DD-PBE0, HISS, with the search for lower states, in our DFT code (168 atoms): 118 s on one H200.", "single points in HSE06, with the search for lower states, in our DFT code (168 atoms): 38 s on one H200.", "the whole cell's rough r²SCAN force constants, by finite differences, in our DFT code, 11 runs (169 atoms): 123 to 166 s each on one H200.", "r²SCAN saddle search and single point, in our DFT code, 9 runs (169 atoms): 13 to 21 s each on one H200.", "HSE06 saddle search and single point, in our DFT code, 10 runs (169 atoms): 26 to 63 s each on one H200.", "r²SCAN saddle search and single point, in our DFT code, 2 runs (169 atoms): 18 to 20 s each on one H100.", "HSE06 saddle search and single point, in our DFT code, 10 runs (169 atoms): 31 to 45 s each on one H100.", "the whole cell's rough r²SCAN force constants, by finite differences, in our DFT code, 12 runs (169 atoms): 146 to 175 s each on one H100.", "the molecule H₂ in each method, in our DFT code (2 atoms): 114 s on 8 vCPUs (AMD EPYC).", "r²SCAN saddle search and single point, in our DFT code, 10 runs (169 atoms): 203 to 418 s each on 8 vCPUs (AMD EPYC, Intel Xeon).", "r²SCAN force constants by finite differences, in our DFT code (169 atoms): 19 s on one H100.", "r²SCAN force constants by finite differences, in our DFT code, 3 runs (169 atoms): 13 to 16 s each on one H200.", "r²SCAN relaxation and single point, in our DFT code, 3 runs (168 to 169 atoms): 170 to 626 s each on 8 vCPUs (AMD EPYC, Intel Xeon).", "r²SCAN force constants by finite differences, in our DFT code, 2 runs (169 atoms): 523 to 1,025 s each on 8 vCPUs (Intel Xeon)."]}